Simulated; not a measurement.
{"formula": "K2NaPdF6", "space_group": "I4/mmm", "property": "refractive index and optical absorption", "method": {"name": "r²SCAN by independent particles, moved to HSE06's gap, without excitons, local fields, phonons or spin–orbit coupling", "program": "dft", "known_error": "We have no test on magnets, and in our tests on 54 other crystals with direct gaps over 1.2 eV, it missed the refractive index measured below the gap by 3% on average."}, "notes": ["The onsets share the error of HSE06's gap. In our one test on a magnet of a 4d or 5d metal HSE06's gap was about 2 eV wider than the measured one, and in 44 magnetic insulators of 3d metals it missed by 0.7 eV on average.", "The remaining notes are on the crystal's structure and ground state.", "r²SCAN can choose the wrong magnetic order, or give one to a crystal that really has none."], "caution": "Some of these results are doubtful; see the notes after them.", "values": {"refractive_index_at_long_wavelengths": 1.53, "electronic_permittivity": 2.35, "refractive_index_at_589_nm": 1.56, "refractive_index_at_589_nm_by_polarisation": {"across c": 1.56, "along c": 1.54}, "birefringence_at_long_wavelengths": 0.026, "birefringence_at_589_nm": 0.021, "abbe_number": 28, "onset_of_direct_absorption_at_1_per_μm_eV": 3.31, "onset_above_band_gap_eV": 0.61, "onset_of_direct_absorption_at_10_per_μm_eV": 3.54, "direct_absorption_at_589_nm_per_μm": 0, "efficiency_of_an_ideal_solar_cell_0.5_μm_thick_by_direct_absorption_percent": 2.0}, "structure": {"cell": {"a": 5.857, "c": 8.699}, "sites": [["K", "4d", 0, 0.5, 0.25], ["Na", "2a", 0, 0, 0], ["Pd", "2b", 0, 0, 0.5], ["F", "4e", 0, 0, 0.2516], ["F", "8h", 0.2641, 0.2641, 0]], "relaxed_in": "r²SCAN", "starting_structure": "a calculated one from the Materials Project"}, "ground_state": {"method": "r²SCAN", "program": "dft", "energy_above_hull_meV_per_atom": 0, "magnetic_order": "antiferromagnetic", "kind_of_order_is_decided_in_this_method": false}, "notes_on_the_results": {"notes": ["Every transition is moved up by 1.79 eV, which makes the least direct gap 2.75 eV, as in HSE06. The band gap in HSE06 is 2.69 eV, and without phonons nothing is absorbed between the two.", "The transition across r²SCAN's least direct gap is forbidden or nearly so: its Kane energy 2|p|²/m is under 0.01 eV. No transition at that point up to 3.0 eV higher has a mean Kane energy of 1 eV.", "Direct absorption that is under 1 per μm, but can still matter in a thick piece, begins at the least direct gap of 2.75 eV.", "Some polarisation reaches 1 per μm at 3.28 eV, and at 3.43 eV all of them do, a spread of 0.15 eV. By axis, it is first reached at 3.43 eV across c and 3.28 eV along c.", "Up to 10 eV, the mean ε₂, smoothed by 0.1 eV, has peaks of 0.42 at 3.5 eV, 0.39 at 5.7 eV, 3.2 at 6.4 eV and 3.6 at 8.0 eV.", "Sunlight (AM1.5G) offers 4.1 mA/cm² above the band gap of 2.69 eV, of which a film 500 nm thick on a mirror, with no reflection at its front, absorbs 0.9 by direct transitions. With only the radiative loss of a perfect absorber with that gap, a film's efficiency would be 2.0%. That is as uncertain as the absorption near the edge.", "The shift exceeds the gap that it corrects, so the strength of the absorption near the edge is uncertain. Where that absorption is strong, the index is uncertain too, even at long wavelengths. In a magnet one shift for all transitions is crude, and those within an ion's own shell, which colour many such crystals, are missing.", "The remaining notes are on the crystal's structure and ground state.", "Learned potentials relaxed some other structures of this formula and put them higher, and DFT didn't calculate them, so one may still be lower.", "The magnetic order is undecided, since the lowest states are too close to rank with confidence.", "Without a U, the gap in r²SCAN of a compound with moments on an open d shell can be several times too narrow."]}, "run_times": {"this_property": ["HSE06 single point (20 atoms, 32 k-points, spin-polarised): 17 s on 16 vCPUs (AMD EPYC).", "r²SCAN single point with independent-particle optics (20 atoms, 150 k-points, 75-point k-mesh for the optics, 160 bands, k·p interpolation between the k-points, spin-polarised): 28 s on 16 vCPUs (AMD EPYC).", "r²SCAN single point with independent-particle optics (20 atoms, 150 k-points, 1 k-point for the optics, 37 empty bands, spin-polarised): 22 s on 16 vCPUs (AMD EPYC).", "Together these used 18 vCPU-minutes."]}}